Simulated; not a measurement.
{"conductor": "W (bcc)", "boundary": "Σ5 (310)[001] symmetric tilt boundary", "disorientation_deg": 36.9, "guest": "H", "series": ["The resistance that guests add to the Σ5 (310)[001] symmetric tilt boundary of W (bcc)", "The resistance that H adds to conductors' grain boundaries"], "method": "Landauer transmission at zero bias between two semi-infinite perfect crystals, from plane-wave PAW DFT in our DFT code, in r²SCAN, PBEsol, LAK (the meta-GGA of Lebeda, Aschebrock and Kümmel) and PBEsol+SOC (with spin–orbit coupling), all on one structure. The junction's potential comes from a slab of 50 atoms, with about 15 Å or more of each crystal, k-points that span 38 Å or more, a Gaussian smearing of 0.1 eV and no search for lower electronic states. Each crystal's potential comes from a bulk run of its own. The plane waves fade out smoothly around 510 eV in r²SCAN, 480 eV in PBEsol, 570 eV in LAK and 480 eV in PBEsol+SOC. The conductance per area, G, is averaged over the electrons' energies at 300 K, with the atoms at rest, and is summed over 2,037 inequivalent k-points in r²SCAN, which the program refined. With G₁ and G₂ the perfect crystals' ballistic conductances, the specific resistance is 1/G − (1/G₁ + 1/G₂)/2, a formula that takes the arriving electrons' directions to be randomised. 1 fΩ m² is 10⁻¹⁵ Ω m². Those sizes and methods are of the cell with 6.3 guests per nm². The clean boundary has the same cutoffs, in its own repeat.", "structure_found_by": "The clean boundary is flat, ordered and at 0 K. 2,115 trials on interatomic potentials, ranked by the learned potential PET-MAD, proposed its forms. r²SCAN relaxed the best in a periodic bicrystal, whose boundaries are about 13 Å apart, and this is the lowest that ended soundly, or the simplest that ties with it. It was then set between two perfect crystals at r²SCAN's lattice, which were held at the offset of that bicrystal's grains, and r²SCAN relaxed the 19 Å between them again, in a slab with about 7 Å or more of each. At 1.26 guests per nm², a learned potential proposed the guest's sites, r²SCAN relaxed 7 of them, and the lowest sound one was taken. Each denser cell starts from that site in a smaller repeat, with no new search, so it needn't be the lowest form at its coverage, and whether it would form wasn't calculated. Every cell was relaxed as a bicrystal with guests at one of its two boundaries, whose grains could part and slide, and then between perfect crystals as the clean one was. The guests are an ordered array, and not a random one. The dilute guest had no moment over 0.1 μB, so no cell has spin.", "tests": "On 15 ordered grain boundaries in 11 conductors, 25 Å of each crystal in the slab changed the resistance by at most 0.5%. Relaxing a region about 10 Å thicker around each of those boundaries changed its resistance by at most 2%. As a second code, SIESTA with TBtrans repeated 200 of our smaller ordered boundaries in PBEsol, on the same structures and by the same formula. Of those, 95 had a guest, and 183 were drawn at random. It gave no result on 2 more. Our DFT code's whole resistance differed from SIESTA's by a median 1.3%, and by at most 20%. In seven null tests, in which the guest was the host's own atom in a shaken supercell, the resistance came within 1.5% of the clean boundary's, and our margin for a real change is twice that. Without the refined run, what the guests add in the main method moved by a median 0.2% of the clean boundary's resistance, and by at most 3%, in 51 cells of 19 cases. A null test at copper's coherent twin was then 3.6% off, so without that run the margin is 7% at a boundary that reflects under a tenth.", "lab_check": "We found no usable measurement of what a known amount of an impurity adds to a boundary's resistance. On elemental metals' clean boundaries this method missed its lab check, as in earlier studies, since real polycrystals resisted up to several times as much.", "the_dilute_site": {"about": "In r²SCAN, PBEsol and RPBE, on r²SCAN's structures, scaled to each method's lattice, at a fixed length and at 0 K. A negative energy favours the boundary over the guest's lowest site in the bulk. In 20 tests, twice the area moved such an energy by about 0.04 eV on average (3 to 6% of the mean size), and by 0.2 eV at most. The lab check above isn't of these energies.", "sort": "an added atom", "distance_from_the_boundary's_plane_A": 0.22, "segregation_energy_eV": {"r²SCAN": -1.03, "PBEsol": -1.08, "RPBE": -1.0}}, "by_coverage": [{"guests_per_nm2": 1.26, "guests'_spacing_along_their_rows_and_between_those_A": [9.4, 8.5], "doubts": ["Some of these results are doubtful; see the notes after them."], "results": {"r²SCAN": {"specific_resistance_fOhm_m2": 1.12, "conductance_per_fOhm_m2": 0.4403, "perfect_crystal's_ballistic_conductance_per_fOhm_m2": 0.87, "percent_of_channels_reflected": 49.4, "program's_estimate_of_the_k_sum's_error_in_the_conductance_percent": 0.7}, "PBEsol": {"specific_resistance_fOhm_m2": 1.03, "conductance_per_fOhm_m2": 0.4802, "perfect_crystal's_ballistic_conductance_per_fOhm_m2": 0.952, "percent_of_channels_reflected": 49.5, "program's_estimate_of_the_k_sum's_error_in_the_conductance_percent": 0.8}, "LAK": {"specific_resistance_fOhm_m2": 1.28, "conductance_per_fOhm_m2": 0.3859, "perfect_crystal's_ballistic_conductance_per_fOhm_m2": 0.765, "percent_of_channels_reflected": 49.6, "program's_estimate_of_the_k_sum's_error_in_the_conductance_percent": 0.7}, "PBEsol+SOC": {"specific_resistance_fOhm_m2": 1.23, "conductance_per_fOhm_m2": 0.4044, "perfect_crystal's_ballistic_conductance_per_fOhm_m2": 0.806, "percent_of_channels_reflected": 49.8, "program's_estimate_of_the_k_sum's_error_in_the_conductance_percent": 0.9}}, "clean_boundary's_specific_resistance_fOhm_m2": {"r²SCAN": 1.13, "PBEsol": 1.03, "LAK": 1.28, "PBEsol+SOC": 1.24}, "added_resistance_fOhm_m2": {"r²SCAN": -0.01, "PBEsol": 0.0, "LAK": 0.0, "PBEsol+SOC": -0.01}, "added_as_percent_of_the_clean": {"r²SCAN": -1, "PBEsol": 0, "LAK": 0, "PBEsol+SOC": -1}, "agreement": "The change is within our margin of 3% in every method.", "in_r²SCAN": {"guest's_neighbours_within_1.25_times_its_shortest_bonds_A": {"W": [1.95, 1.97, 1.98, 2.43, 2.44]}, "widening_over_the_clean_boundary_A": 0.01, "grains'_slide_from_the_start_A": 0.01, "largest_change_in_a_distance_under_3.5_A_from_the_start_A": 0.03, "guest's_Bader_charge_e": -0.46}, "notes_on_the_results": {"doubts": ["In r²SCAN and PBEsol and LAK and PBEsol+SOC this cell or the clean one lacks the second, refined self-consistent run, so their difference is less sure."]}}, {"guests_per_nm2": 3.15, "guests'_spacing_along_their_rows_and_between_those_A": [5.3, 6.0], "doubts": ["Some of these results are doubtful; see the notes after them."], "results": {"r²SCAN": {"specific_resistance_fOhm_m2": 1.09, "conductance_per_fOhm_m2": 0.4461, "perfect_crystal's_ballistic_conductance_per_fOhm_m2": 0.871, "percent_of_channels_reflected": 48.8, "program's_estimate_of_the_k_sum's_error_in_the_conductance_percent": 0.6}, "PBEsol": {"specific_resistance_fOhm_m2": 1.03, "conductance_per_fOhm_m2": 0.4807, "perfect_crystal's_ballistic_conductance_per_fOhm_m2": 0.952, "percent_of_channels_reflected": 49.5, "program's_estimate_of_the_k_sum's_error_in_the_conductance_percent": 0.6}, "LAK": {"specific_resistance_fOhm_m2": 1.22, "conductance_per_fOhm_m2": 0.3959, "perfect_crystal's_ballistic_conductance_per_fOhm_m2": 0.766, "percent_of_channels_reflected": 48.3, "program's_estimate_of_the_k_sum's_error_in_the_conductance_percent": 0.6}, "PBEsol+SOC": {"specific_resistance_fOhm_m2": 1.21, "conductance_per_fOhm_m2": 0.4084, "perfect_crystal's_ballistic_conductance_per_fOhm_m2": 0.807, "percent_of_channels_reflected": 49.4, "program's_estimate_of_the_k_sum's_error_in_the_conductance_percent": 0.8}}, "clean_boundary's_specific_resistance_fOhm_m2": {"r²SCAN": 1.13, "PBEsol": 1.03, "LAK": 1.28, "PBEsol+SOC": 1.24}, "added_resistance_fOhm_m2": {"r²SCAN": -0.04, "PBEsol": 0.0, "LAK": -0.06, "PBEsol+SOC": -0.03}, "added_as_percent_of_the_clean": {"r²SCAN": -4, "PBEsol": 0, "LAK": -5, "PBEsol+SOC": -3}, "agreement": "The change is within our margin of 3% in some of the methods.", "in_r²SCAN": {"guest's_neighbours_within_1.25_times_its_shortest_bonds_A": {"W": [1.95, 1.95, 2.0, 2.4]}, "widening_over_the_clean_boundary_A": 0.03, "grains'_slide_from_the_start_A": 0.09, "largest_change_in_a_distance_under_3.5_A_from_the_start_A": 0.06, "guest's_Bader_charge_e": -0.46}, "notes_on_the_results": {"doubts": ["In r²SCAN and PBEsol and LAK and PBEsol+SOC this cell or the clean one lacks the second, refined self-consistent run, so their difference is less sure."]}}, {"guests_per_nm2": 6.3, "guests'_spacing_along_their_rows_and_between_those_A": [3.2, 5.0], "doubts": ["Some of these results are doubtful; see the notes after them."], "results": {"r²SCAN": {"specific_resistance_fOhm_m2": 1.19, "conductance_per_fOhm_m2": 0.4284, "perfect_crystal's_ballistic_conductance_per_fOhm_m2": 0.871, "percent_of_channels_reflected": 50.8, "program's_estimate_of_the_k_sum's_error_in_the_conductance_percent": 0.5}, "PBEsol": {"specific_resistance_fOhm_m2": 1.13, "conductance_per_fOhm_m2": 0.4584, "perfect_crystal's_ballistic_conductance_per_fOhm_m2": 0.95, "percent_of_channels_reflected": 51.8, "program's_estimate_of_the_k_sum's_error_in_the_conductance_percent": 0.5}, "LAK": {"specific_resistance_fOhm_m2": 1.28, "conductance_per_fOhm_m2": 0.3867, "perfect_crystal's_ballistic_conductance_per_fOhm_m2": 0.766, "percent_of_channels_reflected": 49.5, "program's_estimate_of_the_k_sum's_error_in_the_conductance_percent": 0.5}, "PBEsol+SOC": {"specific_resistance_fOhm_m2": 1.29, "conductance_per_fOhm_m2": 0.3947, "perfect_crystal's_ballistic_conductance_per_fOhm_m2": 0.806, "percent_of_channels_reflected": 51.0, "program's_estimate_of_the_k_sum's_error_in_the_conductance_percent": 0.8}}, "clean_boundary's_specific_resistance_fOhm_m2": {"r²SCAN": 1.13, "PBEsol": 1.03, "LAK": 1.28, "PBEsol+SOC": 1.24}, "added_resistance_fOhm_m2": {"r²SCAN": 0.05, "PBEsol": 0.1, "LAK": 0.0, "PBEsol+SOC": 0.05}, "added_as_percent_of_the_clean": {"r²SCAN": 5, "PBEsol": 10, "LAK": 0, "PBEsol+SOC": 4}, "agreement": "The change is within our margin of 3% in some of the methods.", "in_r²SCAN": {"guest's_neighbours_within_1.25_times_its_shortest_bonds_A": {"W": [1.95, 1.96, 1.98]}, "widening_over_the_clean_boundary_A": 0.05, "grains'_slide_from_the_start_A": 0.15, "largest_change_in_a_distance_under_3.5_A_from_the_start_A": 0.07, "guest's_Bader_charge_e": -0.45}, "notes_on_the_results": {"doubts": ["The methods differ by more than twofold on what the guest adds, so its size is unsettled.", "In r²SCAN and PBEsol and LAK and PBEsol+SOC this cell or the clean one lacks the second, refined self-consistent run, so their difference is less sure."]}}], "the_boundary": {"about": "In r²SCAN, for the clean boundary in the periodic bicrystal. A bond joins atoms within 3.83 Å. An atom is disturbed if its neighbours lie, as a root mean square, over a tenth of the shortest bond from their places in either grain.", "lattice_constants_A": [3.169, 3.169, 3.169], "energy_J_m2": 2.387, "excess_volume_A3_per_A2": 0.31, "repeat's_area_A2": 15.9, "the_boundary's_plane_is": "no mirror or glide plane", "disturbed_atoms_per_nm2": 31.5, "net_bonds_missing_per_nm2": 12.6, "shortest_distances_A": {"bicrystal": {"W–W": 2.57}, "bulk": {"W–W": 2.74}}}, "structure_at_6.3_guests_per_nm2": {"guest's_place_among_the_atoms_between_counted_from_0": 9, "repeat_in_the_plane_A": [[3.169, 0.0, 0.0], [1.5845, 5.0106, 0.0]], "lower_crystal": {"fills_the_heights_below_A": 3.666, "vectors_A": [[3.169, 0.0, 0.0], [-1.5845, 5.0106, 0.0], [-1.5845, 2.0042, 1.0021]], "atoms_A": [["W", 3.479, 3.509, 7.174]]}, "atoms_between_A": [["W", 3.479, 2.505, 4.166], ["W", 1.896, 4.509, 5.171], ["W", 1.898, 1.502, 6.17], ["W", 3.476, 3.508, 7.178], ["W", 0.307, 0.496, 8.18], ["W", 1.892, 2.497, 9.162], ["W", 3.481, 4.509, 10.187], ["W", 3.47, 1.482, 11.174], ["W", 1.944, 3.507, 12.118], ["H", 3.22, 1.673, 13.126], ["W", 1.645, 0.557, 13.388], ["W", 1.395, 3.511, 14.643], ["W", 3.012, 1.51, 15.563], ["W", 3.011, 4.533, 16.565], ["W", 1.428, 2.517, 17.583], ["W", 3.014, 0.517, 18.565], ["W", 3.013, 3.527, 19.568], ["W", 1.423, 1.521, 20.576], ["W", 4.593, 4.527, 21.575], ["W", 3.01, 2.524, 22.58]], "upper_crystal": {"fills_the_heights_above_A": 23.079, "vectors_A": [[-3.169, 0.0, 0.0], [1.5845, -5.0106, 0.0], [1.5845, -2.0042, 1.0021]], "atoms_A": [["W", 3.011, 3.527, 19.572]]}}, "run_times": ["r²SCAN relaxation between two leads, in our DFT code, 2 runs (33 to 34 atoms): 33 to 250 s each on 16 vCPUs (AMD EPYC, Intel Xeon Platinum 8259CL).", "r²SCAN relaxation of a bicrystal and its third vector, in our DFT code, 2 runs (130 to 131 atoms): 66 to 132 s each on 32 vCPUs (AMD EPYC).", "r²SCAN relaxation between two leads, in our DFT code, 2 runs (67 to 166 atoms): 62 to 399 s each on 32 vCPUs (AMD EPYC).", "r²SCAN transmission in our DFT code, in which at least one calculation stopped for want of memory (246 atoms): 938 s on 32 vCPUs (AMD EPYC).", "r²SCAN transmission in our DFT code (246 atoms): 538 s on one H100.", "PBEsol transmission in our DFT code, 2 runs (99 to 246 atoms): 1,716 to 7,577 s each on 32 vCPUs (AMD EPYC, Intel Xeon).", "LAK transmission in our DFT code, in which at least one calculation stopped for want of memory (246 atoms): 653 s on 32 vCPUs (AMD EPYC).", "LAK transmission in our DFT code (246 atoms): 603 s on one H100.", "transmission in our DFT code, with no result as it ran out of memory: 148 s on one H100.", "PBEsol+SOC transmission in our DFT code, in which at least one calculation stopped for want of memory: 2 s on 32 vCPUs (AMD EPYC).", "PBEsol+SOC transmission in our DFT code, 2 runs (99 to 246 atoms): 562 to 5,895 s each on one H100.", "r²SCAN transmission in our DFT code, 2 runs (49 to 50 atoms): 2,255 to 3,071 s each on 16 vCPUs (Intel Xeon, Intel Xeon Platinum 8259CL).", "PBEsol transmission in our DFT code, 2 runs (49 to 50 atoms): 845 to 1,880 s each on 16 vCPUs (AMD EPYC, Intel Xeon).", "LAK transmission in our DFT code, 2 runs (49 to 50 atoms): 1,397 to 2,109 s each on 16 vCPUs (AMD EPYC, AMD EPYC 9755).", "PBEsol+SOC transmission in our DFT code, 2 runs (49 to 50 atoms): 3,749 to 7,593 s each on 32 vCPUs (AMD EPYC, Intel Xeon).", "r²SCAN relaxation of a bicrystal and its third vector, in our DFT code, 4 runs (26 to 53 atoms): 40 to 302 s each on 16 vCPUs (AMD EPYC, Intel Xeon, Intel Xeon Platinum 8259CL).", "r²SCAN transmission in our DFT code (99 atoms): 3,147 s on 32 vCPUs (Intel Xeon).", "LAK transmission in our DFT code (99 atoms): 2,414 s on 32 vCPUs (AMD EPYC)."]}